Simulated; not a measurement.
{"series": "CHCHCHCHCHO* → CHCHCHCHCO* + H*, on the clean faces of conductors", "what_changes": "the face", "about": "These values are gathered from the members' own records, and the series may have further members that aren't given here. A pair of members is compared in the methods that have both. The methods disagree on it if two put it in opposite orders, each by more than any stated margin, and it's otherwise too close to tell if one is within that margin. Signs are counted likewise. A percentage is null where the mean size is within the margin. Agreement between methods doesn't show that they're right.", "quantities": [{"quantity": "the reaction's energy, in eV", "methods_and_checks": ["Plane-wave PAW DFT. rev-vdW-DF2 made the structures and vibrations, from starts that learned potentials proposed, and r²SCAN+rVV10, optB88-vdW and RPBE are single points on those structures. optB88-vdW is close kin to rev-vdW-DF2, so their agreement shows little, and RPBE has no dispersion, so it binds large fragments too weakly. A star marks what is adsorbed. Each fragment is alone in its cell on a clean face, where a film that grows is crowded and rough. Energies are electronic, with no zero-point energy unless they say so. Against 9 binding energies of H, O and small molecules on Ru, Rh and Ir, derived from measurements, the mean absolute error was 0.33 eV (29% of the mean size) in rev-vdW-DF2, 0.49 (43%) in r²SCAN+rVV10, 0.33 (29%) in optB88-vdW and 0.29 (25%) in RPBE. In rev-vdW-DF2, all of them were too strong. RPBE's error is mostly that of NH₃ and two alkanes, which it binds too weakly or not at all. In rev-vdW-DF2, 7 differences between them of over 0.2 eV (0.61 on average) were 25% off, and 100% had the right sign. So rev-vdW-DF2 missed our pass mark (0.2 eV and 25%, with differences under 50% off and 85% right in sign). Trends between faces are barely tested. No measured case had a halogen, a precursor or a large ligand, or was on Mo or a compound."], "members": [{"member": "Co(0001)", "rev-vdW-DF2": -0.2, "r²SCAN+rVV10": 0.05, "optB88-vdW": -0.18, "RPBE": -0.15}, {"member": "Pt(111)", "rev-vdW-DF2": -0.53, "r²SCAN+rVV10": -0.64, "optB88-vdW": -0.39, "RPBE": -0.37}, {"member": "Rh(111)", "rev-vdW-DF2": -0.44, "r²SCAN+rVV10": -0.47, "optB88-vdW": -0.35, "RPBE": -0.46}], "agreement": {"margin": 0.05, "all methods but RPBE": {"on_each_member's_sign": {"agree": 2, "disagree": 0, "too_close_to_tell": 1}, "on_each_pair's_order": {"agree": 2, "disagree": 0, "too_close_to_tell": 1}}, "all methods": {"on_each_member's_sign": {"agree": 2, "disagree": 0, "too_close_to_tell": 1}, "on_each_pair's_order": {"agree": 2, "disagree": 1}}, "r²SCAN+rVV10 against rev-vdW-DF2": {"on_each_member's_sign": {"agree": 2, "disagree": 0, "too_close_to_tell": 1}, "on_each_pair's_order": {"agree": 3, "disagree": 0}, "mean_difference": 0.0367, "mean_absolute_difference_as_percent_of_the_mean_size": 33.3, "mean_absolute_difference_in_changes_between_members_as_percent_of_their_mean_size": 109.1}, "optB88-vdW against rev-vdW-DF2": {"on_each_member's_sign": {"agree": 3, "disagree": 0}, "on_each_pair's_order": {"agree": 2, "disagree": 0, "too_close_to_tell": 1}, "mean_difference": 0.0833, "mean_absolute_difference_as_percent_of_the_mean_size": 21.4, "mean_absolute_difference_in_changes_between_members_as_percent_of_their_mean_size": 36.4}, "RPBE against rev-vdW-DF2": {"on_each_member's_sign": {"agree": 3, "disagree": 0}, "on_each_pair's_order": {"agree": 2, "disagree": 1}, "mean_difference": 0.0633, "mean_absolute_difference_as_percent_of_the_mean_size": 19.7, "mean_absolute_difference_in_changes_between_members_as_percent_of_their_mean_size": 54.5}}}, {"quantity": "the barrier, as the rise from the reactants to the highest of them, the top and the products, in eV", "methods_and_checks": ["Plane-wave PAW DFT. rev-vdW-DF2 made the structures and vibrations, from starts that learned potentials proposed, and r²SCAN+rVV10, optB88-vdW and RPBE are single points on those structures. optB88-vdW is close kin to rev-vdW-DF2, so their agreement shows little, and RPBE has no dispersion, so it binds large fragments too weakly. A star marks what is adsorbed. Each fragment is alone in its cell on a clean face, where a film that grows is crowded and rough. Energies are electronic, with no zero-point energy unless they say so. Against 15 barriers of small molecules on Ru, Rh, Ir and NiAl, derived from measurements (three are those of functionals that match molecular beams, one of them RPBE), the mean absolute error was 0.41 eV (46% of the mean size) in rev-vdW-DF2, 0.50 (55%) in r²SCAN+rVV10, 0.35 (39%) in optB88-vdW and 0.16 (18%) in RPBE. On average rev-vdW-DF2 put the 7 from the gas 0.56 eV (77%) too low, the 5 splittings on the surface 0.29 eV (31%) too low and the 3 recombinations 0.28 eV (22%) too high. In rev-vdW-DF2, 29 differences between them of over 0.2 eV (0.87 on average) were 58% off, and 86% had the right sign. So rev-vdW-DF2 missed our pass mark (0.2 eV and 25%, with differences under 50% off and 85% right in sign). RPBE met it. Trends between faces are barely tested. No measured case had a halogen, a precursor or a large ligand, or was on Mo or a silicide."], "members": [{"member": "Co(0001)", "note": "The top changes the cell's moment by -2.9 μB in rev-vdW-DF2, but by -0.6 in r²SCAN+rVV10, so their magnetic states may differ.", "rev-vdW-DF2": 0.27, "r²SCAN+rVV10": 0.42, "optB88-vdW": 0.32, "RPBE": 0.35}, {"member": "Pt(111)", "rev-vdW-DF2": 0.44, "r²SCAN+rVV10": 0.4, "optB88-vdW": 0.57, "RPBE": 0.6}, {"member": "Rh(111)", "rev-vdW-DF2": 0.36, "r²SCAN+rVV10": 0.35, "optB88-vdW": 0.44, "RPBE": 0.35}], "agreement": {"margin": 0.05, "all methods but RPBE": {"on_each_member's_sign": {"agree": 3, "disagree": 0}, "on_each_pair's_order": {"agree": 0, "disagree": 1, "too_close_to_tell": 2}}, "all methods": {"on_each_member's_sign": {"agree": 3, "disagree": 0}, "on_each_pair's_order": {"agree": 0, "disagree": 1, "too_close_to_tell": 2}}, "r²SCAN+rVV10 against rev-vdW-DF2": {"on_each_member's_sign": {"agree": 3, "disagree": 0}, "on_each_pair's_order": {"agree": 0, "disagree": 1, "too_close_to_tell": 2}, "mean_difference": 0.0333, "mean_absolute_difference_as_percent_of_the_mean_size": 18.7, "mean_absolute_difference_in_changes_between_members_as_percent_of_their_mean_size": 111.8}, "optB88-vdW against rev-vdW-DF2": {"on_each_member's_sign": {"agree": 3, "disagree": 0}, "on_each_pair's_order": {"agree": 3, "disagree": 0}, "mean_difference": 0.0867, "mean_absolute_difference_as_percent_of_the_mean_size": 24.3, "mean_absolute_difference_in_changes_between_members_as_percent_of_their_mean_size": 47.1}, "RPBE against rev-vdW-DF2": {"on_each_member's_sign": {"agree": 3, "disagree": 0}, "on_each_pair's_order": {"agree": 2, "disagree": 0, "too_close_to_tell": 1}, "mean_difference": 0.0767, "mean_absolute_difference_as_percent_of_the_mean_size": 23.4, "mean_absolute_difference_in_changes_between_members_as_percent_of_their_mean_size": 100.0}}}]}